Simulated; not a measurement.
{"formula": "V13W3", "space_group": "Amm2", "property": "Bader charges", "method": {"name": "r²SCAN, with Bader's analysis of the density", "program": "our DFT code", "known_error": "In our tests on over 100 crystals, our DFT code's and VASP's mean charges of an element differed by 0.01 e in the median, and by about 0.3 e at most, in perchlorates, where our DFT code's match a calculation with all the electrons."}, "notes": ["Sites are numbered by element in the order of the structure's list, and are given only where an element's atoms differ by 0.05 e or more.", "A Bader charge is not an oxidation state: in a salt it's usually smaller, and in an alloy it also counts how the atoms share the space.", "Our own script averages the atoms' charges, and gives any maximum of the density on a bond between two like atoms of a non-metal or metalloid to those atoms.", "Electrons between the atoms, as in an electride, count as an atom's unless the density has a maximum there.", "The values leave out spin–orbit coupling."], "structure": {"cell": {"a": 6.049, "b": 8.474, "c": 8.589}, "sites": [["V", "2a", 0, 0, 0], ["V", "2a", 0, 0, 0.4932], ["V", "2b", 0.5, 0, 0.4942], ["V", "4c", 0.2485, 0, 0.2491], ["V", "4d", 0, 0.248, 0.2467], ["V", "4e", 0.5, 0.2479, 0.2477], ["V", "8f", 0.2484, 0.2492, 0.4969], ["W", "2b", 0.5, 0, 0.0014], ["W", "4c", 0.2484, 0, 0.7448]], "relaxed_in": "r²SCAN", "starting_structure": "a calculated one from the Alexandria database"}, "values": {"mean_charges_e": {"V": 0.25, "W": -1.08}, "charges_of_unlike_sites_e": {"V1": 0.34, "V2": 0.2, "V3": 0.22, "V4": 0.11, "V5": 0.23, "V6": 0.36, "V7": 0.27, "W1": -1.13, "W2": -1.05}, "mean_basin_volumes_Å3": {"V": 12.4, "W": 19.6}}, "ground_state": {"method": "r²SCAN", "program": "our DFT code", "energy_above_hull_meV_per_atom": 15, "magnetic_order": "none"}, "run_times": {"this_property": ["Our DFT code, r²SCAN single point with Bader charges (16 atoms, 384 k-points): 32 s on 16 vCPUs (AMD EPYC)."]}}